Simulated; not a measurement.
{"formula": "CdIn2SnAs4", "space_group": "I-42m", "property": "Seebeck coefficient against doping and temperature", "of": {"carriers": "electrons"}, "method": {"name": "Boltzmann equation at a constant relaxation time, on r²SCAN's bands with spin–orbit coupling and without rVV10", "program": "The DFT code and BoltzTraP2 26.3.1", "known_error": "In our tests on six undoped semimetals at 300 K, it had the wrong sign in four, and missed the measured coefficients by 9 to 177 μV/K. In later tests with the DFT code on ScAs and WSi₂, whose bands overlap by over 1 eV, it had the right signs, and missed their small coefficients by up to 7 μV/K. In our tests on 18 doped crystals with gaps under 1 eV in r²SCAN, it missed 76 measured coefficients by 24 μV/K in the median, and nine in ten by under 100."}, "notes": ["BoltzTraP2 interpolated the bands from 142 k-points that symmetry leaves distinct, and misses further points near the edges by about 3 meV.", "The undoped values hang on the gap, and the coefficient above all on the assumption that electrons and holes have the same relaxation time.", "Each mass is that of one parabolic band with as many electrons and the same conductivity or Seebeck coefficient. Those are of the electrons alone, and count the undoped crystal's own among them.", "The values without an axis are for grains of all orientations side by side.", "While one sign of carrier conducts, the coefficient depends on how the relaxation time changes with energy, and not on its length. The second set of values has scattering in proportion to the density of states, which in doped crystals missed measurements by more, nearly always falling short, and sometimes had the wrong sign.", "Doping only moves the Fermi level in the static crystal's bands, which is crude at 10²¹ per cm³. Phonon drag and polarons are left out, and whether the crystal can be so doped or so heated isn't calculated."], "caution": "Some of these results are doubtful; see the notes after them.", "values": {"net_doping_per_cm3": [1e+18, 1e+19, 1e+20, 1e+21], "seebeck_coefficient_microvolt_per_K": {"300 K": [-62, -34, null, null], "600 K": [-83, -66, null, null], "900 K": [-72, -90, null, null]}, "seebeck_coefficient_with_scattering_by_density_of_states_microvolt_per_K": {"300 K": [10, 0, null, null], "600 K": [-3, 2, null, null], "900 K": [-9, 2, null, null]}, "seebeck_coefficient_by_axis_microvolt_per_K": {"a": {"300 K": [-64, -34, null, null], "600 K": [-85, -67, null, null], "900 K": [-73, -91, null, null]}, "c": {"300 K": [-59, -33, null, null], "600 K": [-80, -65, null, null], "900 K": [-69, -88, null, null]}}, "conductivity_over_relaxation_time_1e18_per_ohm_m_s": {"300 K": [0.79, 3.6, null, null], "600 K": [1.1, 3.5, null, null], "900 K": [1.9, 3.4, null, null]}, "conductivity_over_relaxation_time_by_axis_1e18_per_ohm_m_s": {"a": {"300 K": [0.74, 3.5, null, null], "600 K": [1.0, 3.4, null, null], "900 K": [1.8, 3.3, null, null]}, "c": {"300 K": [0.89, 3.8, null, null], "600 K": [1.2, 3.6, null, null], "900 K": [2.0, 3.6, null, null]}}, "undoped_seebeck_coefficient_microvolt_per_K": {"300 K": -76, "600 K": -68, "900 K": -62}, "undoped_seebeck_coefficient_with_scattering_by_density_of_states_microvolt_per_K": {"300 K": -35, "600 K": -12, "900 K": -11}, "undoped_seebeck_coefficient_by_axis_microvolt_per_K": {"a": {"300 K": -74, "600 K": -69, "900 K": -63}, "c": {"300 K": -78, "600 K": -67, "900 K": -61}}, "undoped_conductivity_over_relaxation_time_1e18_per_ohm_m_s": {"300 K": 0.32, "600 K": 0.92, "900 K": 1.8}, "undoped_conductivity_over_relaxation_time_by_axis_1e18_per_ohm_m_s": {"a": {"300 K": 0.3, "600 K": 0.87, "900 K": 1.7}, "c": {"300 K": 0.37, "600 K": 1.0, "900 K": 1.9}}, "undoped_carriers_of_each_sign_per_cm3": {"300 K": 2.5e+17, "600 K": 1.3e+18, "900 K": 3.8e+18}, "fermi_level_above_the_conduction_band_bottom_eV": {"300 K": [0.17, 0.41, null, null], "600 K": [0.19, 0.39, null, null], "900 K": [0.24, 0.38, null, null]}, "conductivity_mass_in_electron_masses": {"300 K": [0.036, 0.078, null, null], "600 K": [0.048, 0.081, null, null], "900 K": [0.068, 0.088, null, null]}, "seebeck_mass_in_electron_masses": {"300 K": [0.022, 0.052, null, null], "600 K": [0.03, 0.053, null, null], "900 K": [0.043, 0.056, null, null]}, "highest_power_factor_over_relaxation_time_1e10_W_per_m_K2_s": {"300 K": 0.43, "600 K": 1.5, "900 K": 3.1}, "doping_at_that_power_factor_per_cm3": {"300 K": 9e+18, "600 K": 1e+19, "900 K": 2e+19}, "seebeck_coefficient_at_that_power_factor_microvolt_per_K": {"300 K": -36, "600 K": -65, "900 K": -76}, "gap_of_these_bands_eV": 0.01}, "structure": {"cell": {"a": 6.101, "c": 12.059}, "sites": [["Cd", "2a", 0, 0, 0], ["In", "4d", 0, 0.5, 0.25], ["Sn", "2b", 0, 0, 0.5], ["As", "8i", 0.248, 0.248, 0.3757]], "relaxed_in": "r²SCAN+rVV10", "starting_structure": "a calculated one, made by putting other elements into a structure from the Materials Project or the Crystallography Open Database and relaxing it with the learned potential PET-OMat"}, "ground_state": {"method": "r²SCAN+rVV10", "program": "dft", "energy_above_hull_meV_per_atom": 1, "magnetic_order": "none"}, "notes_on_the_results": {"notes": ["The undoped crystal's own electrons and holes change the coefficient by 10 μV/K or more up to 10¹⁸ per cm³ at 600 K and up to 10¹⁸ at 900 K, and the second set's often at heavier doping and lower temperature too. Those values hang on the gap, and on giving electrons and holes the same relaxation time. r²SCAN usually makes a gap too narrow. HSE06 gives these bands a gap of 0.30 eV.", "The bands have a gap of 0.01 eV, against a gap of 0.06 eV without spin–orbit coupling. A narrow gap or an overlap can change much with the method, and these results with it.", "Within 0.3 eV of their bottom, the conduction bands have minima at Γ (one valley).", "If the real crystal has a gap, even HSE06 may leave it too narrow or closed, since the structure was relaxed without one, which can move the bonds that set it.", "A null Seebeck coefficient at one doping is where the Fermi level would lie over 0.5 eV beyond the gap, which wasn't calculated.", "The highest power factor is sought among the dopings of 10¹⁷ to 10²¹ per cm³ that give the coefficient the carriers' own sign, and leave the Fermi level within 0.5 eV of the gap. At 900 K it is still rising at one of those limits. At 300, 600 and 900 K its coefficient is under 100 μV/K in size, so the carriers' own conduction of heat would leave a poor thermoelectric.", "The remaining notes are on the crystal's structure and ground state.", "The ground state's bands, in r²SCAN+rVV10, touch or overlap only slightly, and that functional can close a real gap."]}, "run_times": {"this_property": ["r²SCAN single point, 2 runs (8 atoms): 8 s (75 k-points) and 15 s (392 k-points) on 4 vCPUs.", "r²SCAN single point with band energies, 2 runs (8 atoms, 200 k-points): 10 s (bands at 3 k-points) and 17 s (bands at 112 k-points) on 4 vCPUs (AMD EPYC).", "r²SCAN+SOC single point with band energies, 4 runs (8 atoms, 245 k-points): from 19 s (bands at 3 k-points) to 61 s (bands at 84 k-points) on 16 vCPUs (AMD EPYC), summing to 2.5 min.", "BoltzTraP2, band interpolation and Boltzmann transport (8 atoms, 8 bands, 142 irreducible k-points): 7 s on 4 vCPUs (AMD EPYC).", "BoltzTraP2, band interpolation and search for valleys (8 atoms, 8 bands, 142 irreducible k-points): 8 s on 4 vCPUs (AMD EPYC).", "Together these used 44 vCPU-minutes."]}}